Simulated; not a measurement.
{"formula": "CaInGaO4", "space_group": "Cmcm", "property": "band gap", "method": {"name": "HSE06, without phonons or spin–orbit coupling, but for the values that name the coupling", "program": "dft", "known_error": "In our tests on 31 oxides and halides of Zn, Cd, Ga, In, Ge, Sn or Sb, HSE06's gap was nearly always narrower than the measured one, by 0.55 eV on average."}, "values": {"band_gap_eV": 3.12, "gap_type": "direct", "valence_top_at": "Γ", "conduction_bottom_at": "Γ", "least_direct_gap_eV": 3.12, "band_gap_with_spin_orbit_eV": 3.12}, "structure": {"cell": {"a": 6.112, "b": 9.582, "c": 6.583}, "sites": [["Ca", "4a", 0, 0, 0], ["In", "4c", 0, 0.3445, 0.25], ["Ga", "4c", 0, 0.6466, 0.25], ["O", "8f", 0, 0.2428, 0.5227], ["O", "8g", 0.2262, 0.513, 0.25]], "relaxed_in": "r²SCAN", "starting_structure": "a calculated one from the Alexandria database"}, "ground_state": {"method": "r²SCAN", "program": "dft", "energy_above_hull_meV_per_atom": 95, "band_gap_eV": 2.02, "magnetic_order": "none"}, "notes_on_the_results": {"notes": ["Spin–orbit coupling doesn't change the gap in r²SCAN on this structure, and so is taken not to change HSE06's."]}, "run_times": {"this_property": ["HSE06 single point with band energies (14 atoms, 48 k-points, bands at 2 k-points): 16 s on 16 vCPUs (AMD EPYC).", "r²SCAN+SOC single point with band energies (14 atoms, 48 k-points, with a search for the band edges over many further k-points): 12 s on 16 vCPUs (AMD EPYC).", "Together these used 7.5 vCPU-minutes.", "Of these, the runs added for a study of the band edges with spin–orbit coupling (methods run: r²SCAN+SOC) used 3.2 vCPU-minutes.", "A calculation may also rest on runs that weren't added for it."]}}